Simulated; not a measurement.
{"formula": "Ca5C4S", "space_group": "Cm", "property": "Bader charges", "method": {"name": "r²SCAN, with Bader's analysis of the density", "program": "our DFT code", "known_error": "In our tests on over 100 crystals, our DFT code's and VASP's mean charges of an element differed by 0.01 e in the median, and by about 0.3 e at most, in perchlorates, where our DFT code's match a calculation with all the electrons."}, "notes": ["Sites are numbered by element in the order of the structure's list, and are given only where an element's atoms differ by 0.05 e or more.", "A Bader charge is not an oxidation state: in a salt it's usually smaller, and in an alloy it also counts how the atoms share the space.", "Our own script averages the atoms' charges, and gives any maximum of the density on a bond between two like atoms of a non-metal or metalloid to those atoms.", "Electrons between the atoms, as in an electride, count as an atom's unless the density has a maximum there."], "caution": "Some of these results are doubtful; see the notes after them.", "values": {"mean_charges_e": {"Ca": null, "C": -0.98, "S": -1.6}, "charges_of_unlike_sites_e": {"C1": -0.94, "C2": -1.0, "C3": -1.05, "C4": -0.92}, "mean_basin_volumes_Å3": {"Ca": 18.4, "C": 19.1, "S": 33.7}, "electrons_outside_the_atoms_per_formula_unit": null}, "structure": {"cell": {"a": 13.11, "b": 3.827, "c": 9.918, "beta": 114.17}, "sites": [["Ca", "2a", 0, 0, 0], ["Ca", "2a", 0.1712, 0, 0.7862], ["Ca", "2a", 0.3761, 0, 0.5706], ["Ca", "2a", 0.5923, 0, 0.3814], ["Ca", "2a", 0.7932, 0, 0.1644], ["C", "2a", 0.3498, 0, 0.0112], ["C", "2a", 0.4318, 0, 0.1372], ["C", "2a", 0.5335, 0, 0.815], ["C", "2a", 0.6192, 0, 0.9374], ["S", "2a", 0.2, 0, 0.2883]], "relaxed_in": "r²SCAN", "starting_structure": "a calculated one from the Open Quantum Materials Database"}, "ground_state": {"method": "r²SCAN", "program": "our DFT code", "energy_above_hull_meV_per_atom": 119, "magnetic_order": "ferromagnetic", "kind_of_order_is_decided_in_this_method": false}, "notes_on_the_results": {"notes": ["The density has maxima away from the nuclei, whose 1.06 electrons per formula unit belong to no atom.", "Some are so faint that a small change of the density could remove them. Ca has +1.31 e with them and about +1.10 without, so its charge is not settled.", "The basins leave out 11% of the cell, where the density is under 0.001 electrons per bohr³ or belongs to no atom.", "The remaining notes are on the crystal's structure and ground state.", "The magnetic order is undecided, since no order with opposed spins was tried. DFT often gives a metal weak moments that the real one lacks, so this one's may not be real."]}, "run_times": {"this_property": ["Our DFT code, r²SCAN single point with Bader charges (10 atoms, 400 k-points, spin-polarised): 68 s on 16 vCPUs (AMD EPYC)."]}}